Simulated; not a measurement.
{"formula": "MoSb2O6", "space_group": "P-1", "property": "electric field gradients and quadrupole couplings", "method": {"name": "r²SCAN", "program": "dft", "known_error": "In our tests on 74 crystals, 83 quadrupole couplings of various elements lay typically 10% from the measured ones, and within 25% four times in five, though small ones can be far off."}, "notes": ["The gradients are for atoms at rest. Vzz is the tensor's principal value of largest size. A coupling is the size of eQVzz/h, for the isotope's tabulated quadrupole moment Q (Stone, IAEA, INDC(NDS)-0833, 2021). A site's number counts its element's sites in the structure's order.", "Spin–orbit coupling is left out, which can move the gradients at and beside Sb. In our tests it moved some heavy elements' by next to nothing, and Bi's in Bi₂Se₃ by over half.", "The remaining notes are on the crystal's structure and ground state.", "The gap in r²SCAN is typically 20 to 30% too narrow, by our tests."], "caution": "Some of these results are doubtful; see the notes after them.", "structure": {"cell": {"a": 7.534, "b": 7.561, "c": 10.18, "alpha": 70.37, "beta": 70.96, "gamma": 83.29}, "sites": [["Mo", "2i", 0.2229, 0.2765, 0.0152], ["Mo", "2i", 0.2725, 0.7799, -0.001], ["Sb", "2i", 0.0614, 0.1256, 0.6752], ["Sb", "2i", 0.1314, 0.5622, 0.6706], ["Sb", "2i", 0.3806, 0.9202, 0.3349], ["Sb", "2i", 0.4228, 0.3717, 0.3332], ["O", "2i", 0.0219, 0.7345, 0.9405], ["O", "2i", 0.0841, 0.728, 0.1856], ["O", "2i", 0.1278, 0.798, 0.4325], ["O", "2i", 0.1953, 0.3739, 0.5638], ["O", "2i", 0.2363, 0.0232, 0.9413], ["O", "2i", 0.2437, 0.0831, 0.183], ["O", "2i", 0.2568, 0.4689, 0.0643], ["O", "2i", 0.2724, 0.4, 0.8133], ["O", "2i", 0.3088, 0.1146, 0.4353], ["O", "2i", 0.3859, 0.6879, 0.5611], ["O", "2i", 0.3983, 0.7556, 0.8162], ["O", "2i", 0.469, 0.7628, 0.0596]], "relaxed_in": "r²SCAN", "starting_structure": "a measured one from the Crystallography Open Database"}, "values": {"sites": {"Mo1": {"Vzz_1e21_V_per_m2": -13.8, "asymmetry": 0.67, "isotope": "95Mo", "quadrupole_coupling_size_MHz": 7.35, "highest_NQR_line_MHz": 2.05}, "Mo2": {"Vzz_1e21_V_per_m2": -13.6, "asymmetry": 0.28, "isotope": "95Mo", "quadrupole_coupling_size_MHz": 7.25, "highest_NQR_line_MHz": 2.14}, "Sb1": {"Vzz_1e21_V_per_m2": -36.4, "asymmetry": 0.33, "Vzz_axis": "at 47° to its shortest bond (to O)", "isotope": "121Sb", "quadrupole_coupling_size_MHz": 478, "highest_NQR_line_MHz": 140}, "Sb2": {"Vzz_1e21_V_per_m2": -35.6, "asymmetry": 0.32, "Vzz_axis": "at 43° to its shortest bond (to O)", "isotope": "121Sb", "quadrupole_coupling_size_MHz": 468, "highest_NQR_line_MHz": 138}, "Sb3": {"Vzz_1e21_V_per_m2": -36.8, "asymmetry": 0.45, "Vzz_axis": "at 47° to its shortest bond (to O)", "isotope": "121Sb", "quadrupole_coupling_size_MHz": 483, "highest_NQR_line_MHz": 140}, "Sb4": {"Vzz_1e21_V_per_m2": -36.6, "asymmetry": 0.43, "Vzz_axis": "at 46° to its shortest bond (to O)", "isotope": "121Sb", "quadrupole_coupling_size_MHz": 481, "highest_NQR_line_MHz": 140}, "O1": {"Vzz_1e21_V_per_m2": 1.63, "asymmetry": 0.26, "isotope": "17O", "quadrupole_coupling_size_MHz": 1.01, "highest_NQR_line_MHz": 0.298}, "O2": {"Vzz_1e21_V_per_m2": 7.37, "asymmetry": 0.27, "isotope": "17O", "quadrupole_coupling_size_MHz": 4.56, "highest_NQR_line_MHz": 1.35}, "O3": {"Vzz_1e21_V_per_m2": -8.29, "asymmetry": 0.92, "isotope": "17O", "quadrupole_coupling_size_MHz": 5.13, "highest_NQR_line_MHz": 1.38}, "O4": {"Vzz_1e21_V_per_m2": -8.62, "asymmetry": 0.74, "isotope": "17O", "quadrupole_coupling_size_MHz": 5.33, "highest_NQR_line_MHz": 1.47}, "O5": {"Vzz_1e21_V_per_m2": 2.16, "asymmetry": 0.57, "isotope": "17O", "quadrupole_coupling_size_MHz": 1.33, "highest_NQR_line_MHz": 0.379}, "O6": {"Vzz_1e21_V_per_m2": 5.73, "asymmetry": 0.7, "isotope": "17O", "quadrupole_coupling_size_MHz": 3.54, "highest_NQR_line_MHz": 0.985}, "O7": {"Vzz_1e21_V_per_m2": 2.38, "asymmetry": 0.11, "isotope": "17O", "quadrupole_coupling_size_MHz": 1.48, "highest_NQR_line_MHz": 0.442}, "O8": {"Vzz_1e21_V_per_m2": 7.27, "asymmetry": 0.39, "isotope": "17O", "quadrupole_coupling_size_MHz": 4.5, "highest_NQR_line_MHz": 1.31}, "O9": {"Vzz_1e21_V_per_m2": -8.31, "asymmetry": 0.95, "isotope": "17O", "quadrupole_coupling_size_MHz": 5.14, "highest_NQR_line_MHz": 1.37}, "O10": {"Vzz_1e21_V_per_m2": -8.63, "asymmetry": 0.69, "isotope": "17O", "quadrupole_coupling_size_MHz": 5.34, "highest_NQR_line_MHz": 1.49}, "O11": {"Vzz_1e21_V_per_m2": 5.9, "asymmetry": 0.5, "isotope": "17O", "quadrupole_coupling_size_MHz": 3.65, "highest_NQR_line_MHz": 1.05}, "O12": {"Vzz_1e21_V_per_m2": 2.28, "asymmetry": 0.39, "isotope": "17O", "quadrupole_coupling_size_MHz": 1.41, "highest_NQR_line_MHz": 0.413}}}, "ground_state": {"method": "r²SCAN", "program": "dft", "energy_above_hull_meV_per_atom": 0, "magnetic_order": "none"}, "notes_on_the_results": {"notes": ["By Löwdin's projections, Sb1's p orbital along the axis of Vzz holds 0.81 electrons, and the two across it 0.50 each on average; Sb3's p orbital along the axis of Vzz holds 0.81 electrons, and the two across it 0.51 each on average; Sb4's p orbital along the axis of Vzz holds 0.81 electrons, and the two across it 0.50 each on average. These counts move charge from anions to cations, so they compare only between sites with like neighbours, and to about 0.03 electron. In our tests such counts followed large changes of a gradient, but not always those of about 10%.", "Where the asymmetry is near 1, Vzz's sign and axis say little."]}, "run_times": {"this_property": ["r²SCAN single point with electric field gradients (36 atoms, 84 k-points): 31 s on 16 vCPUs (AMD EPYC).", "r²SCAN single point (36 atoms, 84 k-points): 36 s on 16 vCPUs (AMD EPYC).", "Together these used 18 vCPU-minutes."]}}